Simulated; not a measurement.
{"formula": "SnGeTe2", "space_group": "R-3m", "property": "Bader charges", "method": {"name": "r²SCAN+rVV10, with Bader's analysis of the density", "program": "our DFT code", "known_error": "In our tests on over 100 crystals, our DFT code's and VASP's mean charges of an element differed by 0.01 e in the median, and by about 0.3 e at most, in perchlorates, where our DFT code's match a calculation with all the electrons."}, "notes": ["A Bader charge is not an oxidation state: in a salt it's usually smaller, and in an alloy it also counts how the atoms share the space.", "Our own script averages the atoms' charges, and gives any maximum of the density on a bond between two like atoms of a non-metal or metalloid to those atoms.", "The values leave out spin–orbit coupling.", "The remaining notes are on the crystal's structure and ground state.", "With spin–orbit coupling a gap in r²SCAN+rVV10 is usually too narrow, so it needn't be nearer the real one than the gap without."], "caution": "The crystal's structure or ground state is in some doubt; see the notes after the results.", "structure": {"cell": {"a": 4.337, "c": 21.304}, "sites": [["Sn", "3a", 0, 0, 0], ["Ge", "3b", 0, 0, 0.5], ["Te", "6c", 0, 0, 0.2443]], "relaxed_in": "r²SCAN+rVV10", "starting_structure": "a calculated one from the Alexandria database"}, "values": {"mean_charges_e": {"Sn": 0.68, "Ge": 0.45, "Te": -0.56}, "mean_basin_volumes_Å3": {"Sn": 25.2, "Ge": 20.6, "Te": 35.0}}, "ground_state": {"method": "r²SCAN+rVV10", "program": "our DFT code", "energy_above_hull_meV_per_atom": 36, "magnetic_order": "none"}, "notes_on_the_results": {"notes": ["The remaining notes are on the crystal's structure and ground state.", "In r²SCAN+rVV10, a gap as narrow as this crystal's is often half the real one, or less."]}, "run_times": {"this_property": ["Our DFT code, r²SCAN+rVV10 single point with Bader charges (4 atoms, 392 k-points): 8 s on 4 vCPUs (AMD EPYC)."]}}